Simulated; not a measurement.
{"material": "monolayer GaTe on Bi(0001)", "family": "contacts to monolayer semiconductors", "design": {"channel": "GaTe", "contact": "Bi", "face": null}, "system": "monolayer GaTe on Bi(0001)", "channel": "GaTe", "contact": "Bi", "contact_structure": "arsenic type", "contact_face": "(0001)", "method": "One unstrained sheet on a slab of the contact, relaxed in r²SCAN+rVV10 by our DFT code, with 0.1 eV of Gaussian smearing, from a structure that the learned potential PET-MAD had chosen and relaxed. The free sheet's HSE06 band edges, with spin–orbit shifts from r²SCAN in VASP, are placed by the electrostatic potential at the sheet's innermost atoms. The values are the cells' weighted mean.", "check_against_measurements": {"summary": "Against published spectra of 18 monolayers on clean conductors (such as those of Bruix et al.), hole barriers were 0.20 eV off (root mean square, and 0.64 at worst), and the change from one channel to another 0.13 eV off, while three monolayer transistors' electron barriers (Xing et al. and Liu et al.) were 0.16 to 0.63 eV under the calculated ones. The change from one contact to another is much less sure: in those spectra it was 0.23 eV off, no better than predicting no change (0.20), and in devices, mostly of thicker flakes that were calculated as one sheet, it was 0.34 eV off against 0.42, a gain that rests on one laboratory's series, with only 5 of 14 large calculated changes measured at half their size or more. One more measured contact gave no result, as its relaxation didn't settle. A later comparison, with one spectrum each of MoSSe, WSSe, PtTe₂, phosphorene, arsenene and PbI₂ (such as that of Sakano et al.), was worse: their hole barriers were 0.38 eV off (0.73 for phosphorene), and a change of channel 0.41 eV, against 0.73 for predicting none. Beyond those, only the dichalcogenides of Mo and W, PtSe₂, InSe and GaSe were compared. The other properties, the metallic compounds and most of the other contacts weren't.", "properties": {"electron barrier": {"bar": "missed, with an error of 0.23 eV in a change of contact in spectra, against 0.20 for predicting no change, though it met the bar in devices and, over all the spectra, for a change of channel", "least_change_taken_as_resolved": "0.45 eV"}, "hole barrier": {"bar": "missed, with an error of 0.23 eV in a change of contact in spectra, against 0.20 for predicting no change, though it met the bar in devices and, over all the spectra, for a change of channel", "least_change_taken_as_resolved": "0.45 eV"}}, "failed": {"a barrier's change between two contacts, against spectra": "an error in a change of 0.23 eV, against a bar of 0.40 and 0.20 for predicting no change, though it beat that against devices"}}, "limits": "This is an ideal, clean and static contact to an undoped sheet, unlike a metal that is evaporated straight onto one. The free sheet's edges are moved rigidly, which leaves out the contact's screening of the gap and the mixing of their states. Barriers read from transistors can be far lower. Only pure Fe, Co and Ni have spin, and no charge density wave is looked for, though a contact's free top layer can relax into one. The sheet can shift one thin slab's work function by up to about 0.3 eV.", "definitions": "The electron barrier is the sheet's conduction edge less the Fermi level, and the hole barrier the Fermi level less its valence edge. The spacing is between the two facing planes of atoms. The work of separation parts the two without letting either relax.", "free_sheet": {"structure": "GaSe type", "lattice_A": [4.064, 4.064], "ionisation_energy_eV": 5.626, "electron_affinity_eV": 3.504}, "values": {"electron_barrier_eV": 0.475, "hole_barrier_eV": 1.648, "work_function_of_slab_underside_eV": 4.197, "vacuum_level_change_on_adding_sheet_eV": -0.214, "rigid_work_of_separation_J_per_m2": 0.237, "spacing_between_outer_planes_A": 3.53}, "cells": [{"contact_thickness": "6 planes", "contact_strains": [0.0196, 0.0196], "area_A2": 128.72, "weight": 0.5, "values": {"electron_barrier_eV": 0.473, "hole_barrier_eV": 1.65, "work_function_of_slab_underside_eV": 4.193, "vacuum_level_change_on_adding_sheet_eV": -0.212, "rigid_work_of_separation_J_per_m2": 0.236, "spacing_between_outer_planes_A": 3.521}, "largest_force_eV_per_A": 0.019, "structure_from_learned_potential": {"cell_A": [[12.192, 0.0, 0.0], [-6.096, 10.558, 0.0], [0.0, 0.0, 32.145]], "symbols": ["Ga", "Ga", "Te", "Te", "Ga", "Ga", "Te", "Te", "Ga", "Ga", "Te", "Te", "Ga", "Ga", "Te", "Te", "Ga", "Ga", "Te", "Te", "Ga", "Ga", "Te", "Te", "Ga", "Ga", "Te", "Te", "Ga", "Ga", "Te", "Te", "Ga", "Ga", "Te", "Te", "Bi", "Bi", "Bi", "Bi", "Bi", "Bi", "Bi", "Bi", "Bi", "Bi", "Bi", "Bi", "Bi", "Bi", "Bi", "Bi", "Bi", "Bi", "Bi", "Bi", "Bi", "Bi", "Bi", "Bi", "Bi", "Bi", "Bi", "Bi", "Bi", "Bi", "Bi", "Bi", "Bi", "Bi", "Bi", "Bi", "Bi", "Bi", "Bi", "Bi", "Bi", "Bi"], "positions_A": [[1.0, 4.484, 23.857], [0.997, 4.481, 21.428], [1.004, 6.825, 25.139], [1.002, 6.826, 20.147], [-1.028, 7.992, 23.867], [-1.023, 7.987, 21.443], [-1.016, 10.342, 25.132], [-1.021, 10.319, 20.146], [-3.038, 11.532, 23.867], [-3.019, 11.535, 21.442], [-3.067, 13.875, 25.142], [-3.061, 13.876, 20.147], [5.054, 4.494, 23.874], [5.047, 4.49, 21.451], [5.051, 6.84, 25.145], [5.064, 6.864, 20.225], [3.022, 8.019, 23.868], [3.004, 8.033, 21.444], [3.038, 10.366, 25.13], [3.056, 10.368, 20.148], [1.003, 11.522, 23.844], [1.001, 11.517, 21.412], [0.987, 13.86, 25.134], [0.969, 13.875, 20.159], [9.126, 4.459, 23.875], [9.119, 4.433, 21.453], [9.14, 6.809, 25.145], [9.113, 6.795, 20.224], [7.104, 8.005, 23.912], [7.107, 8.006, 21.499], [7.118, 10.366, 25.144], [7.14, 10.339, 20.209], [5.082, 11.526, 23.864], [5.083, 11.525, 21.439], [5.074, 13.866, 25.143], [5.067, 13.859, 20.145], [-0.03, -0.004, 16.671], [4.372, 1.509, 16.7], [0.879, 4.52, 16.718], [-2.597, 7.568, 16.664], [8.72, 2.995, 16.694], [5.239, 6.001, 16.663], [1.731, 9.049, 16.695], [2.603, 6.525, 15.143], [6.964, 8.043, 15.119], [9.557, 0.492, 15.12], [6.116, 3.492, 15.122], [-0.859, 9.573, 15.119], [1.744, 2.014, 15.152], [-1.727, 5.02, 15.148], [4.354, 8.547, 12.655], [-3.483, 10.055, 12.655], [-0.871, 2.514, 12.655], [7.837, 5.53, 12.655], [6.967, 1.006, 12.655], [3.483, 4.022, 12.655], [0.0, 7.039, 12.655], [0.871, 4.525, 11.101], [5.225, 6.033, 11.101], [1.742, 9.05, 11.101], [4.354, 1.508, 11.101], [-2.612, 7.542, 11.101], [0.0, 0.0, 11.101], [8.708, 3.017, 11.101], [2.612, 6.536, 8.566], [6.967, 8.044, 8.566], [9.579, 0.503, 8.566], [6.096, 3.519, 8.566], [-0.871, 9.553, 8.566], [1.742, 2.011, 8.566], [-1.742, 5.028, 8.566], [-0.871, 2.514, 7.0], [3.483, 4.022, 7.0], [0.0, 7.039, 7.0], [-3.483, 10.055, 7.0], [7.837, 5.53, 7.0], [4.354, 8.547, 7.0], [6.967, 1.006, 7.0]]}, "structure_after_dft": {"cell_A": [[12.192, 0.0, 0.0], [-6.096, 10.558, 0.0], [0.0, 0.0, 32.145]], "symbols": ["Ga", "Ga", "Te", "Te", "Ga", "Ga", "Te", "Te", "Ga", "Ga", "Te", "Te", "Ga", "Ga", "Te", "Te", "Ga", "Ga", "Te", "Te", "Ga", "Ga", "Te", "Te", "Ga", "Ga", "Te", "Te", "Ga", "Ga", "Te", "Te", "Ga", "Ga", "Te", "Te", "Bi", "Bi", "Bi", "Bi", "Bi", "Bi", "Bi", "Bi", "Bi", "Bi", "Bi", "Bi", "Bi", "Bi", "Bi", "Bi", "Bi", "Bi", "Bi", "Bi", "Bi", "Bi", "Bi", "Bi", "Bi", "Bi", "Bi", "Bi", "Bi", "Bi", "Bi", "Bi", "Bi", "Bi", "Bi", "Bi", "Bi", "Bi", "Bi", "Bi", "Bi", "Bi"], "positions_A": [[0.998, 4.48, 23.845], [0.997, 4.481, 21.411], [0.998, 6.819, 25.125], [1.001, 6.829, 20.139], [-1.032, 7.986, 23.86], [-1.026, 7.984, 21.431], [-1.015, 10.337, 25.112], [-1.023, 10.318, 20.141], [-3.038, 11.532, 23.861], [-3.018, 11.535, 21.432], [-3.072, 13.872, 25.127], [-3.063, 13.874, 20.138], [5.049, 4.491, 23.868], [5.042, 4.489, 21.44], [5.044, 6.837, 25.129], [5.059, 6.866, 20.229], [3.013, 8.017, 23.866], [3.0, 8.034, 21.438], [3.036, 10.366, 25.114], [3.058, 10.367, 20.142], [1.002, 11.518, 23.834], [1.002, 11.516, 21.399], [0.982, 13.855, 25.116], [0.966, 13.877, 20.156], [9.126, 4.451, 23.87], [9.119, 4.432, 21.444], [9.138, 6.802, 25.13], [9.106, 6.793, 20.224], [7.102, 8.002, 23.912], [7.105, 8.004, 21.495], [7.118, 10.365, 25.129], [7.14, 10.336, 20.211], [5.082, 11.523, 23.859], [5.084, 11.527, 21.429], [5.075, 13.863, 25.127], [5.062, 13.86, 20.138], [-0.05, 0.006, 16.628], [4.372, 1.519, 16.662], [0.881, 4.532, 16.698], [-2.586, 7.594, 16.615], [8.726, 3.006, 16.656], [5.248, 5.996, 16.612], [1.729, 9.059, 16.66], [2.603, 6.532, 15.09], [6.966, 8.055, 15.06], [9.548, 0.501, 15.045], [6.124, 3.49, 15.049], [-0.85, 9.592, 15.043], [1.741, 2.027, 15.102], [-1.716, 5.033, 15.095], [4.354, 8.547, 12.649], [-3.483, 10.055, 12.649], [-0.871, 2.514, 12.649], [7.837, 5.53, 12.649], [6.967, 1.006, 12.649], [3.483, 4.022, 12.649], [0.0, 7.039, 12.649], [0.871, 4.525, 11.085], [5.225, 6.033, 11.085], [1.742, 9.05, 11.085], [4.354, 1.508, 11.085], [-2.612, 7.542, 11.085], [0.0, 0.0, 11.085], [8.708, 3.017, 11.085], [2.612, 6.536, 8.66], [6.967, 8.044, 8.66], [9.579, 0.503, 8.66], [6.096, 3.519, 8.66], [-0.871, 9.553, 8.66], [1.742, 2.011, 8.66], [-1.742, 5.028, 8.66], [-0.871, 2.514, 7.08], [3.483, 4.022, 7.08], [0.0, 7.039, 7.08], [-3.483, 10.055, 7.08], [7.837, 5.53, 7.08], [4.354, 8.547, 7.08], [6.967, 1.006, 7.08]]}}, {"contact_thickness": "8 planes", "contact_strains": [0.0196, 0.0196], "area_A2": 128.72, "weight": 0.5, "values": {"electron_barrier_eV": 0.477, "hole_barrier_eV": 1.646, "work_function_of_slab_underside_eV": 4.2, "vacuum_level_change_on_adding_sheet_eV": -0.216, "rigid_work_of_separation_J_per_m2": 0.237, "spacing_between_outer_planes_A": 3.538}, "largest_force_eV_per_A": 0.021, "structure_from_learned_potential": {"cell_A": [[12.192, 0.0, 0.0], [-6.096, 10.558, 0.0], [0.0, 0.0, 36.171]], "symbols": ["Ga", "Ga", "Te", "Te", "Ga", "Ga", "Te", "Te", "Ga", "Ga", "Te", "Te", "Ga", "Ga", "Te", "Te", "Ga", "Ga", "Te", "Te", "Ga", "Ga", "Te", "Te", "Ga", "Ga", "Te", "Te", "Ga", "Ga", "Te", "Te", "Ga", "Ga", "Te", "Te", "Bi", "Bi", "Bi", "Bi", "Bi", "Bi", "Bi", "Bi", "Bi", "Bi", "Bi", "Bi", "Bi", "Bi", "Bi", "Bi", "Bi", "Bi", "Bi", "Bi", "Bi", "Bi", "Bi", "Bi", "Bi", "Bi", "Bi", "Bi", "Bi", "Bi", "Bi", "Bi", "Bi", "Bi", "Bi", "Bi", "Bi", "Bi", "Bi", "Bi", "Bi", "Bi", "Bi", "Bi", "Bi", "Bi", "Bi", "Bi", "Bi", "Bi", "Bi", "Bi", "Bi", "Bi", "Bi", "Bi"], "positions_A": [[0.967, 4.492, 27.876], [0.964, 4.488, 25.448], [0.971, 6.833, 29.159], [0.969, 6.834, 24.166], [-1.063, 7.996, 27.889], [-1.058, 7.991, 25.464], [-1.045, 10.348, 29.151], [-1.052, 10.322, 24.164], [-3.067, 11.54, 27.888], [-3.047, 11.542, 25.463], [-3.1, 13.883, 29.162], [-3.093, 13.883, 24.166], [5.02, 4.506, 27.895], [5.013, 4.5, 25.471], [5.016, 6.851, 29.17], [5.031, 6.874, 24.247], [2.988, 8.03, 27.889], [2.97, 8.043, 25.464], [3.006, 10.377, 29.149], [3.027, 10.378, 24.166], [0.97, 11.53, 27.86], [0.968, 11.525, 25.428], [0.951, 13.866, 29.155], [0.933, 13.883, 24.175], [9.091, 4.464, 27.896], [9.084, 4.436, 25.472], [9.107, 6.812, 29.17], [9.077, 6.8, 24.246], [7.072, 8.012, 27.939], [7.074, 8.012, 25.526], [7.089, 10.375, 29.168], [7.111, 10.345, 24.233], [5.053, 11.534, 27.886], [5.053, 11.533, 25.46], [5.041, 13.874, 29.163], [5.034, 13.866, 24.164], [-0.032, -0.004, 20.695], [4.371, 1.513, 20.725], [0.878, 4.521, 20.746], [-2.598, 7.57, 20.69], [8.718, 2.994, 20.721], [5.241, 6.001, 20.689], [1.728, 9.05, 20.72], [2.602, 6.525, 19.168], [6.964, 8.043, 19.14], [9.555, 0.492, 19.141], [6.116, 3.494, 19.143], [-0.862, 9.576, 19.141], [1.742, 2.017, 19.175], [-1.728, 5.021, 19.173], [4.354, 8.547, 16.697], [-3.483, 10.055, 16.697], [-0.871, 2.514, 16.697], [7.837, 5.53, 16.697], [6.967, 1.006, 16.697], [3.483, 4.022, 16.697], [0.0, 7.039, 16.697], [0.871, 4.525, 15.14], [5.225, 6.033, 15.14], [1.742, 9.05, 15.14], [4.354, 1.508, 15.14], [-2.612, 7.542, 15.14], [0.0, 0.0, 15.14], [8.708, 3.017, 15.14], [2.612, 6.536, 12.655], [6.967, 8.044, 12.655], [9.579, 0.503, 12.655], [6.096, 3.519, 12.655], [-0.871, 9.553, 12.655], [1.742, 2.011, 12.655], [-1.742, 5.028, 12.655], [-0.871, 2.514, 11.1], [3.483, 4.022, 11.1], [0.0, 7.039, 11.1], [-3.483, 10.055, 11.1], [7.837, 5.53, 11.1], [4.354, 8.547, 11.1], [6.967, 1.006, 11.1], [0.871, 4.525, 8.571], [5.225, 6.033, 8.571], [1.742, 9.05, 8.571], [4.354, 1.508, 8.571], [-2.612, 7.542, 8.571], [0.0, 0.0, 8.571], [8.708, 3.017, 8.571], [9.579, 0.503, 7.0], [1.742, 2.011, 7.0], [-1.742, 5.028, 7.0], [6.967, 8.044, 7.0], [6.096, 3.519, 7.0], [2.612, 6.536, 7.0], [-0.871, 9.553, 7.0]]}, "structure_after_dft": {"cell_A": [[12.192, 0.0, 0.0], [-6.096, 10.558, 0.0], [0.0, 0.0, 36.171]], "symbols": ["Ga", "Ga", "Te", "Te", "Ga", "Ga", "Te", "Te", "Ga", "Ga", "Te", "Te", "Ga", "Ga", "Te", "Te", "Ga", "Ga", "Te", "Te", "Ga", "Ga", "Te", "Te", "Ga", "Ga", "Te", "Te", "Ga", "Ga", "Te", "Te", "Ga", "Ga", "Te", "Te", "Bi", "Bi", "Bi", "Bi", "Bi", "Bi", "Bi", "Bi", "Bi", "Bi", "Bi", "Bi", "Bi", "Bi", "Bi", "Bi", "Bi", "Bi", "Bi", "Bi", "Bi", "Bi", "Bi", "Bi", "Bi", "Bi", "Bi", "Bi", "Bi", "Bi", "Bi", "Bi", "Bi", "Bi", "Bi", "Bi", "Bi", "Bi", "Bi", "Bi", "Bi", "Bi", "Bi", "Bi", "Bi", "Bi", "Bi", "Bi", "Bi", "Bi", "Bi", "Bi", "Bi", "Bi", "Bi", "Bi"], "positions_A": [[0.966, 4.488, 27.869], [0.965, 4.488, 25.434], [0.965, 6.826, 29.148], [0.968, 6.837, 24.162], [-1.065, 7.993, 27.884], [-1.059, 7.991, 25.455], [-1.048, 10.344, 29.137], [-1.055, 10.325, 24.164], [-3.07, 11.538, 27.885], [-3.05, 11.542, 25.456], [-3.103, 13.88, 29.15], [-3.095, 13.879, 24.161], [5.017, 4.498, 27.89], [5.011, 4.496, 25.461], [5.011, 6.844, 29.153], [5.026, 6.873, 24.248], [2.98, 8.024, 27.89], [2.969, 8.041, 25.461], [3.003, 10.373, 29.138], [3.025, 10.375, 24.166], [0.969, 11.526, 27.858], [0.97, 11.524, 25.423], [0.95, 13.863, 29.139], [0.936, 13.884, 24.177], [9.093, 4.46, 27.892], [9.087, 4.441, 25.465], [9.104, 6.81, 29.154], [9.073, 6.802, 24.244], [7.068, 8.008, 27.935], [7.071, 8.01, 25.518], [7.085, 10.372, 29.152], [7.106, 10.343, 24.235], [5.049, 11.531, 27.883], [5.051, 11.536, 25.453], [5.042, 13.871, 29.151], [5.03, 13.869, 24.16], [-0.05, 0.007, 20.632], [4.371, 1.521, 20.666], [0.879, 4.531, 20.704], [-2.586, 7.593, 20.623], [8.723, 3.006, 20.662], [5.249, 5.995, 20.62], [1.728, 9.06, 20.665], [2.604, 6.532, 19.094], [6.967, 8.054, 19.064], [9.548, 0.502, 19.047], [6.123, 3.492, 19.049], [-0.851, 9.591, 19.045], [1.74, 2.027, 19.103], [-1.718, 5.033, 19.098], [4.354, 8.547, 16.656], [-3.483, 10.055, 16.656], [-0.871, 2.514, 16.656], [7.837, 5.53, 16.656], [6.967, 1.006, 16.656], [3.483, 4.022, 16.656], [0.0, 7.039, 16.656], [0.871, 4.525, 15.084], [5.225, 6.033, 15.084], [1.742, 9.05, 15.084], [4.354, 1.508, 15.084], [-2.612, 7.542, 15.084], [0.0, 0.0, 15.084], [8.708, 3.017, 15.084], [2.612, 6.536, 12.688], [6.967, 8.044, 12.688], [9.579, 0.503, 12.688], [6.096, 3.519, 12.688], [-0.871, 9.553, 12.688], [1.742, 2.011, 12.688], [-1.742, 5.028, 12.688], [-0.871, 2.514, 11.118], [3.483, 4.022, 11.118], [0.0, 7.039, 11.118], [-3.483, 10.055, 11.118], [7.837, 5.53, 11.118], [4.354, 8.547, 11.118], [6.967, 1.006, 11.118], [0.871, 4.525, 8.692], [5.225, 6.033, 8.692], [1.742, 9.05, 8.692], [4.354, 1.508, 8.692], [-2.612, 7.542, 8.692], [0.0, 0.0, 8.692], [8.708, 3.017, 8.692], [9.579, 0.503, 7.11], [1.742, 2.011, 7.11], [-1.742, 5.028, 7.11], [6.967, 8.044, 7.11], [6.096, 3.519, 7.11], [2.612, 6.536, 7.11], [-0.871, 9.553, 7.11]]}}], "run_times": ["starting structure from the learned potential PET-MAD, 2 runs (78 to 92 atoms): 27 to 32 s each on 16 vCPUs (AMD EPYC).", "r²SCAN+rVV10 relaxation in our DFT code, 2 runs (78 to 92 atoms): 778 to 845 s each on 16 vCPUs (AMD EPYC).", "r²SCAN+rVV10 single point in our DFT code, 2 runs (78 to 92 atoms): 130 to 224 s each on 60 vCPUs (AMD EPYC, Intel Xeon).", "r²SCAN+rVV10 single points on the whole and its two parts in our DFT code, 2 runs (78 to 92 atoms): 167 to 257 s each on 16 vCPUs (AMD EPYC)."]}